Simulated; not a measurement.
{"formula": "CaTaSbO6", "space_group": "P-31c", "property": "spin–orbit splittings at the band edges", "method": {"name": "r²SCAN with spin–orbit coupling", "program": "dft", "known_error": "In our tests on 11 semiconductors with no atom heavier than tellurium, r²SCAN's split-off energies were typically 5% under the measured ones (in Carrier and Wei, arXiv:cond-mat/0403409), while its gaps are usually too narrow, and its spin splittings have had only one test against measurement (Sakano et al., arXiv:1205.3005)."}, "notes": ["The bands, and so the gap, were made self-consistent with spin–orbit coupling, with no atom moved.", "The crystal has an inversion, which with time reversal keeps every level twofold, so no band's spins are split.", "Coordinates of k are in the reciprocal axes of the conventional cell.", "The remaining notes are on the crystal's structure and ground state.", "In a wide-gap oxide of Ti, V, Nb, Ta, Mo or W, the gap in r²SCAN is typically 0 to 15% below the measured edge of absorption, by our tests."], "structure": {"cell": {"a": 5.287, "c": 9.955}, "sites": [["Ca", "2b", 0, 0, 0], ["Ta", "2c", "1/3", "2/3", 0.25], ["Sb", "2d", "2/3", "1/3", 0.25], ["O", "12i", -0.001, 0.3705, 0.1413]], "relaxed_in": "r²SCAN", "starting_structure": "a calculated one from the Alexandria database"}, "values": {"r²SCAN_gap_without_the_coupling_eV": 3.8, "r²SCAN_gap_with_the_coupling_eV": 3.79, "valence_top_at": "near k = (0.5, −0.25, 0.46)", "conduction_bottom_at": "Γ", "valence_spin_splitting_meV": 0, "valence_spin_splitting_coefficient_α_eV_Å": 0, "conduction_spin_splitting_meV": 0, "conduction_spin_splitting_coefficient_α_eV_Å": 0}, "ground_state": {"method": "r²SCAN", "program": "dft", "energy_above_hull_meV_per_atom": 63, "magnetic_order": "none"}, "notes_on_the_results": {"notes": ["Without the coupling, neither edge is a threefold level that lies clear of the other bands, so no split-off energy is given."]}, "run_times": {"this_property": ["r²SCAN+SOC single point with band energies (18 atoms, 48 k-points, with a search for the band edges over many further k-points): 17 s on 16 vCPUs (AMD EPYC)."]}}